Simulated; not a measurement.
{"formula": "BiAuSe", "space_group": "P3m1", "property": "Mössbauer parameters", "of": {"nucleus": "197Au"}, "method": {"name": "r²SCAN+rVV10", "program": "dft", "known_error": "Those of linear gold(I) were 11 to 38% too small, and those of square-planar gold(III) up to 1.9 mm/s off, most of all where the measured one is near zero."}, "notes": ["Spin–orbit coupling is left out, which can move the gradients at and beside Bi and Au. In our tests it moved some heavy elements' by next to nothing, and Bi's in Bi₂Se₃ by over half.", "The line was fitted to shifts from −1.47 to +2.45 mm/s, so one outside that range may be further off."], "structure": {"cell": {"a": 4.061, "c": 5.06}, "sites": [["Bi", "1a", 0, 0, 0], ["Au", "1b", "1/3", "2/3", 0.3203], ["Se", "1c", "2/3", "1/3", 0.6032]], "relaxed_in": "r²SCAN+rVV10", "starting_structure": "a calculated one from the Alexandria database"}, "values": {"sites": {"Au": {"isomer_shift_mm_per_s": null, "quadrupole_splitting_mm_per_s": -0.23, "Vzz_1e21_V_per_m2": -2.21, "asymmetry": 0, "Vzz_axis": "along c"}}}, "ground_state": {"method": "r²SCAN+rVV10", "program": "dft", "energy_above_hull_meV_per_atom": 93, "magnetic_order": "none"}, "notes_on_the_results": {"notes": ["The parameters are for atoms at rest. Velocities are for the γ ray of 77.3 keV. The splitting has the sign of eQVzz, for the ground level's tabulated quadrupole moment Q of +547 mb (Stone, IAEA, INDC(NDS)-0833, 2021).", "At Au the isomer shift comes out as +2.51 mm/s.", "By Löwdin's projections in the DFT code, Au's d orbitals hold 9.60 electrons, and dxy + dx²−y² − (dxz + dyz)/2 − dz² is +0.01, with z along the axis of Vzz. These counts move charge from anions to cations, so they compare only between sites with like neighbours, and to about 0.03 electron. A positive imbalance makes Vzz more positive, but uneven p orbitals, which aren't counted, often outweigh it.", "The isomer shift is against a source in Pt, from the density at the nucleus by a straight line that is fitted to the measured shifts of 12 sites. It misses those by nearly a fifth of their range, so the shift isn't given as a value."]}, "run_times": {"this_property": ["r²SCAN+rVV10 single point with electric field gradients (3 atoms, 16,896 k-points): 91 s on 4 vCPUs (Intel Xeon).", "r²SCAN+rVV10 single point with electric field gradients on a coarser k-mesh as a check (3 atoms, 6,174 k-points): 2.2 min on 4 vCPUs (Intel Xeon).", "r²SCAN+rVV10 single point (3 atoms, 3,328 k-points): 57 s on 4 vCPUs (Intel Xeon).", "Together these used 19 vCPU-minutes."]}}